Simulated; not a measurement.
{"formula": "Ca(OH)2", "space_group": "P-3m1", "property": "the elastic constants, and the bulk, shear and Young's moduli", "method": {"name": "small strains, starting from the crystal as relaxed in PBE+D3", "program": "our DFT code", "run_in": "PBE+D3", "as_run": ["Our DFT code strained the relaxed crystal, in PBE+D3."], "by_quantity": ["bulk modulus: PBE+D3, Hill's mean"], "in_general": "The cell is strained slightly along each independent direction, its atoms are relaxed, and the elastic constants are read from the stresses, in the ground state's own method and magnetic order. The moduli are Hill's means for a dense polycrystal at 0 K. They say how a perfect crystal gives at first, and nothing of when it yields or breaks. Our DFT code, VASP or ABINIT gives the forces and stresses, and our own scripts fit the constants to them. Outside our DFT code they also relax the atoms, and they correct VASP's stress for its cutoff."}, "notes": ["Our DFT code strained the relaxed crystal, in PBE+D3."], "structure": {"cell": {"a": 3.587, "c": 4.774}, "sites": [["Ca", "1a", 0, 0, 0], ["O", "2d", "1/3", "2/3", 0.2396], ["H", "2d", "1/3", "2/3", 0.443]], "relaxed_in": "PBE+D3", "starting_structure": "a measured one from the Crystallography Open Database"}, "values": {"bulk_modulus_in_GPa": 39, "shear_modulus_in_GPa": 23, "Young's_modulus_in_GPa": 58}, "notes_on_the_results": {"notes": ["Elastic constants in GPa (atoms relaxed under strains of about 1%, x along a and y in the plane of a and b): C₁₁ = 106, C₁₂ = 33.4, C₁₃ = 13.6, C₃₃ = 51.4, C₄₄ = 13.2, C₁₄ = −0.5.", "A polycrystal, by Hill's mean: bulk modulus 39.4 GPa, shear modulus 23.2 GPa, Young's modulus 58.2 GPa, Poisson's ratio 0.25."]}, "run_times": {"this_calculation": ["Our DFT code, PBE+D3 relaxation in a fixed cell for the elastic constants, 5 runs (5 atoms, 384 k-points): from 1 s (1 step) to 18 s (5 steps) on 4 vCPUs (Intel Xeon), summing to 50 s."]}}